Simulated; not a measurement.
{"material": "amorphous Ge₆₁Si₃₉ oxide", "family": "optical oxide films and glasses", "design": {"base": "Ge", "second": "Si", "second_percent": 39, "third": null, "third_percent": 0, "fourth": null, "fourth_percent": 0}, "nominal_atomic_percent": {"Ge": 20.33, "O": 66.67, "Si": 13.0}, "method": "The learned potential PET-MAD-S 1.6 cooled 6 melts of about 100 atoms (starting temperature 4000 to 4300 K) at 87 to 94 K/ps, with its pressure corrected to DFT's, to 45% of their starting temperature, and then to 300 K in a few ps. r²SCAN+rVV10 then relaxed each glass's atoms and volume at 0 K. Springs kept the hot anions from pairing. So fast a quench leaves more disorder than a real glass has, and the composition may really crystallise or unmix. VASP then calculated the cells in r²SCAN+rVV10 at one k-point, without spin. A cell counts as relaxed if no force is over 0.15 eV/Å. A learned potential proposes how the ions follow a strain or a field, and directions in which it slides are pinned. That can leave one cell's modulus a fifth too high. The moduli are Voigt's averages, an upper bound. Neighbours are counted within 1.32 times the cation's usual distance to its three nearest anions, and their means are over the cations. The mean bond length averages each kind of bond's median. The formation energy is from the elements' crystals and molecules, whose runs had their own cutoff and k-meshes, with no correction. The electrons' responses are plain r²SCAN's. The spectrum is of independent electrons on a finer mesh, with the empty bands raised by HSE06's shift. Tauc's line is fitted where α is 30,000 to 200,000 per cm, and no gap is given where it ends well below the cells' lowest transitions. The index is at 633 nm, from ε∞ in a finite field, with that spectrum's dispersion.", "check_against_measurements": {"summary": "Against measurements on dense films and bulk glasses of oxides and oxynitrides, this method's mean error, and its root-mean-square error in a change, were: density 1% low and 5% (45 cases); Young's modulus 18% low and 21% (29 cases); index 1% high and 3% (34 cases); dielectric constant κ 3% low and 37% (76 cases); Tauc gap 13% low and 23% (31 cases, and 1 with no value). Over amorphous materials of all sorts, they were 1% high and 2% for 50 bond lengths, and 1% high and 13% for 53 coordination numbers. No formation energy or thermal conductivity was compared.", "properties": {"density": {"bar": "met", "least_change_taken_as_resolved": "12%"}, "Young's modulus": {"bar": "missed, with an error in a change of 21% (23% among films), against a bar of 11% and 64% for predicting no change", "least_change_taken_as_resolved": "26%"}, "refractive index": {"bar": "missed, with an error in a change of 4.1% among films, against a bar of 3.5% and 19% for predicting no change", "least_change_taken_as_resolved": "7%"}, "dielectric constant κ": {"bar": "missed, with an error in a change of 37% (45% among films), against a bar of 15% and 90% for predicting no change", "least_change_taken_as_resolved": "57%"}, "Tauc gap": {"bar": "missed, with an error in a change of 23%, against a bar of 9% and 39% for predicting no change", "least_change_taken_as_resolved": "26%"}, "mean bond length": {"bar": "missed, with an error in a change of 2.7% among films, against a bar of 2% and 22% for predicting no change", "least_change_taken_as_resolved": "4%"}, "mean coordination number": {"bar": "missed, with an error in a change of 13% (15% among films), against a bar of 10% and 69% for predicting no change", "least_change_taken_as_resolved": "17%"}}}, "density_g_per_cm3": {"mean": 3.15, "standard_error": 0.059, "cells": 6}, "youngs_modulus_gpa": {"mean": 53.947, "standard_error": 2.482, "cells": 6}, "refractive_index": {"mean": 1.563, "standard_error": 0.011, "cells": 4}, "static_dielectric_constant": {"mean": 4.895, "standard_error": 0.143, "cells": 4}, "tauc_gap_ev": {"mean": 5.202, "standard_error": 0.134, "cells": 4}, "mean_coordination": {"mean": 4.02, "standard_error": 0.015, "cells": 6}, "mean_bond_length_angstrom": {"mean": 1.7, "standard_error": 0.001, "cells": 6}, "formation_energy_ev_per_atom": {"mean": -2.191, "standard_error": 0.004, "cells": 6}, "reuss_lower_bound_on_youngs_modulus_gpa": 46.573, "neighbours": {"Ge": {"O": {"number": 4.033, "median_distance_angstrom": 1.748}}, "O": {"Ge": {"number": 1.23, "median_distance_angstrom": 1.748}, "Si": {"number": 0.78, "median_distance_angstrom": 1.623}}, "Si": {"O": {"number": 4.0, "median_distance_angstrom": 1.623}}}, "spectrum": {"note": "Near and below the gap it includes the defect states that so fast a quench leaves.", "photon_energy_ev": [4.2, 4.7, 5.2, 5.7, 6.2, 6.7, 7.2, 7.7, 8.2], "epsilon_2": [0.0, 0.009, 0.024, 0.064, 0.219, 0.541, 0.736, 0.964, 1.082]}, "notes_on_the_results": {"remarks": ["HSE06's highest filled and lowest empty levels at Γ, which may be a defect's, lie 5.00, 4.43, 5.44, 4.48 eV apart in the cells. It puts the six levels on each side of the gap 1.33 eV further apart, on average, than r²SCAN does.", "Tauc's line is fitted to the cells' mean r²SCAN spectrum of independent electrons, raised by that much, where α is 30,000 to 200,000 cm⁻¹. α first reaches 10,000 cm⁻¹ at 5.70 eV and 100,000 cm⁻¹ at 6.70 eV.", "The cells' own indices are 1.554, 1.541, 1.562, 1.592, and those cells' mean density is 3.116 g/cm³."]}, "run_times": ["melt and quench on the learned potential PET-MAD-S 1.6 (with VASP's single points, to correct its pressure), 6 runs (99 to 102 atoms): 4,999 to 11,145 s each on 4 vCPUs (AMD EPYC, Intel Xeon).", "r²SCAN+rVV10 relaxation in VASP, 6 runs (99 to 102 atoms): 774 to 1,447 s each on 16 vCPUs (AMD EPYC, Intel Xeon).", "r²SCAN response to a field in VASP, 4 runs (99 to 102 atoms): 2,429 to 3,544 s each on 16 vCPUs (AMD EPYC).", "r²SCAN+rVV10 force constants in VASP, 4 runs (99 to 102 atoms): 1,358 to 2,864 s each on 16 vCPUs (AMD EPYC).", "r²SCAN+rVV10 elastic constants in VASP, 6 runs (99 to 102 atoms): 1,777 to 3,150 s each on 16 vCPUs (AMD EPYC).", "HSE06 levels in VASP, 4 runs (99 to 102 atoms): 210 to 480 s each on 16 vCPUs (AMD EPYC).", "r²SCAN optical spectrum in VASP, 4 runs (99 to 102 atoms): 868 to 1,106 s each on 16 vCPUs (AMD EPYC)."]}